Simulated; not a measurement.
{"film": "amorphous In–Ga oxide (In:Ga = 2:1)", "defect": "one added H", "method": "Plane-wave PAW DFT in VASP 6.6.1, with the potentials In_d, Ga_d_GW, Zn, O and H, at 450 eV, in a periodic amorphous cell of about 72 metal atoms, made self-consistent at the one k-point (¼, ¼, ¼). Each run begins with a rough one in PBEsol, which in a charged cell gives a BRMIX warning, as it starts from neutral atoms. Every run is a single point at a structure that r²SCAN relaxed in our DFT code, in a cell that a learned potential had quenched. A defect's structure is a minimum from a search about one site. It needn't be the lowest there, nor its charge the stable one. The cell has one defect for about 100 O, and a uniform background cancels any charge. Its O are matched to the perfect film's by the least movement, which also names any vacant site, and a distance from the defect is from the nearest of that site and its H. r²SCAN and LAK are meta-GGAs, and HSE06 is a screened hybrid. A quadrupole coupling, as NMR sees it, is C_Q = eQV_zz/h, where V_zz is the largest principal value in size of the electric field gradient at the nucleus, with the atoms at rest and no spin. η is that tensor's asymmetry, from 0 to 1, and near 1 the sign of C_Q means little. Q is 2.85783 for ²H, −25.58 for ¹⁷O, 772 for ¹¹⁵In, 107 for ⁷¹Ga and 122 for ⁶⁷Zn, in mb (Pyykkö, Mol. Phys. 116, 1328, 2018), the last good to 8%. The cores are frozen, so their polarisation is left out. The atoms described are any H, any hydroxyl's O, the nearest metal to any H on metal and, where electrons are trapped, the nearby metal or pair of metals whose spheres gain most s electrons in r²SCAN. Beside an H, those must also match the metals that hold the electrons in our DFT code. If that leaves no O or no metal, the most changed one is added, which is that within 4 Å whose 1s level the defect moves most, up or down. In, Ga and Zn count as bonded to O within 2.65, 2.35 and 2.5 Å, and to H within 2.45, 2.2 and 2.25, and H to O within 1.3.", "film's_making": "The film is modelled by 8 cubic, periodic and stoichiometric cells of 180 atoms, with no surface and no hydrogen of their own. A learned potential cooled each from a melt, at 10 K/ps from 1,900 to 700 K, at no pressure. r²SCAN relaxed the cells to zero pressure, though a cube keeps a shear stress of about 1 GPa, and aged them: it put a vacancy (neutral, and +2) or a proton at each O, or a hydride beside each metal atom, relaxed, undid that and relaxed again, and kept any form that was over 0.04 eV lower with no O–O or metal–metal bond. A wider search can still find lower ones. A sputtered or ALD film isn't made so, and its structure may differ.", "known_errors": "Against PySCF's r²SCAN with all electrons in 11 small molecules, the gradients at In, Ga and Zn were on average 10 to 12% too small with the usual potentials, and 2 to 4% with semicore ones, which free the next s and p shells. With either they were about 4% too small at O, and 3% too large at H. In four cells of amorphous InGaZnO₄, semicore potentials raised In's by 10%, Ga's by 9% and Zn's by 4%. No value here is corrected for that. In five defects' cells with the usual potentials, a cutoff of 600 eV or four k-points moved an element's in r²SCAN by under 1% on average. No larger cell was tried, and no second code has repeated a film.", "lab_check": "Against seven measured couplings of Zn, Ga and O in crystalline oxides and hydroxides, r²SCAN's median miss was 20%, which misses our bar of 15%, LAK's 20% and HSE06's 18%. r²SCAN's were 20 to 26% too small at three Ga, 43% at the one Zn, and up to 17% too large at three O. With semicore potentials, which we tried afterwards, its median miss was 18%. We found none at In or H, or in a film.", "series": "Quadrupole couplings: added H atoms in amorphous In–Ga oxide (In:Ga = 2:1)", "cell": {"name": "cell 1, site 125", "atoms_with_no_defect": "In48 Ga24 O108", "side_Å": 13.25, "film's_density_g/cm³": 6.44}, "charge": "+1", "hydrogen_is": "a hydroxyl", "atoms_within_4_Å_of_the_defect_or_described_below,_by_their_numbers_in_this_cell,_xyz_in_Å": "H 180: 0.00 0.00 0.00; O 118: -0.21 0.94 -0.10; O 98: 1.41 -1.29 -1.18; O 107: 0.28 -1.67 1.61; Ga 67: 1.14 1.91 0.84; O 105: -2.19 -1.06 -0.52; In 21: -2.46 0.99 -0.67; Ga 54: 1.29 -0.02 -2.49; O 163: 2.63 0.70 0.90; Ga 57: 2.93 -0.71 -0.22; O 93: 0.46 1.57 2.61; O 125: 1.81 1.68 -1.88; In 28: -1.95 -2.15 1.32; In 29: -0.26 -0.33 3.17; O 94: -2.19 -0.38 2.38; O 123: -0.14 0.57 -3.50; In 18: 0.68 -3.40 -1.05; O 146: -0.39 3.55 0.96; O 142: -2.81 2.17 1.08; O 174: -1.88 2.76 -1.69; Ga 53: 1.78 -2.78 1.80; Ga 56: -2.49 -2.04 -2.02; In 45: 0.14 2.68 -2.93", "nuclei": [{"nucleus": "²H of atom 180", "is": "a hydroxyl's H", "neighbours_(and_how_many_O_each_metal_has)": "nearest O at 0.973 and 2.25 Å; its O has Ga at 1.91 Å (5 O), In at 2.32 Å (6 O)", "C_Q_MHz": {"r²SCAN": 0.274, "LAK": 0.274, "HSE06": 0.276}, "η": {"r²SCAN": 0.09, "LAK": 0.09, "HSE06": 0.09}}, {"nucleus": "¹⁷O of atom 118", "is": "a hydroxyl's O", "neighbours_(and_how_many_O_each_metal_has)": "Ga at 1.91 Å (5 O), In at 2.32 Å (6 O); H at 0.973 Å", "from_the_defect_Å": 0.97, "in_the_perfect_film": "Ga at 1.89 Å (5 O), Ga at 1.90 Å (4 O), In at 2.18 Å (5 O)", "moved_from_there_Å": 0.23, "in_the_perfect_film_in_r²SCAN": {"C_Q_MHz": 5.81, "η": 0.6}, "C_Q_MHz": {"r²SCAN": 7.31, "LAK": 7.21, "HSE06": 7.46}, "η": {"r²SCAN": 0.67, "LAK": 0.76, "HSE06": 0.64}}, {"nucleus": "⁷¹Ga of atom 54", "is": "the most changed metal within 4 Å", "neighbours": "O at 1.83, 1.85, 1.88 and 1.88 Å; nearest metal Ga at 2.87 Å", "from_the_defect_Å": 2.8, "in_the_perfect_film": "O at 1.83, 1.86, 1.87 and 1.90 Å; nearest metal Ga at 2.87 Å", "moved_from_there_Å": 0.9, "in_the_perfect_film_in_r²SCAN": {"C_Q_MHz": -15.8, "η": 0.74}, "C_Q_MHz": {"r²SCAN": -14.5, "LAK": -14.5, "HSE06": -15.2}, "η": {"r²SCAN": 0.41, "LAK": 0.42, "HSE06": 0.42}}], "other_atoms_within_4_Å": {"columns": "the atom (and its neighbours), its distance from the defect in Å, C_Q in MHz in the perfect film in r²SCAN, the same here in r²SCAN, LAK and HSE06, and η here in r²SCAN", "rows": ["O 98 (InGa2) 2.25 6.67 6.18 5.85 6.36 0.20", "O 107 (In2Ga) 2.34 5.81 5.08 4.78 5.25 0.55", "Ga 67 (5 O) 2.38 -22.1 -22.2 -22.3 -23.1 0.45", "O 105 (In2Ga) 2.49 6.17 5.99 5.56 6.26 0.13", "In 21 (6 O, was 5 O) 2.73 -219 -258 -257 -271 0.98", "O 163 (InGa2) 2.86 5.81 5.80 5.37 6.06 0.04", "Ga 57 (4 O) 3.02 -8.9 10.3 10.3 10.4 0.82", "O 93 (In3Ga) 3.08 2.55 2.65 2.48 2.78 0.15", "O 125 (InGa2) 3.11 2.57 2.27 2.14 2.30 0.35", "In 28 (5 O) 3.19 -196 -207 -206 -220 0.81", "In 29 (5 O) 3.20 -209 -216 -215 -228 0.59", "O 94 (In3) 3.26 4.55 4.45 4.10 4.67 0.52", "O 123 (In3Ga) 3.55 -3.26 -3.28 -3.12 -3.36 0.56", "In 18 (5 O) 3.63 202 256 255 269 0.52", "O 146 (In2Ga2) 3.70 2.15 -1.96 -1.85 -2.05 0.74", "O 142 (In2Ga) 3.71 5.34 5.12 4.78 5.37 0.32", "O 174 (In3Ga) 3.75 2.92 2.36 2.21 2.43 0.55", "Ga 53 (4 O) 3.76 16.9 16.9 16.8 17.3 0.76", "Ga 56 (4 O) 3.80 -24.0 -23.6 -23.6 -24.6 0.81", "In 45 (6 O) 3.97 278 309 305 325 0.15"]}, "run_times": ["r²SCAN ground state, with core levels and field gradients, in VASP, 2 runs (180 to 181 atoms): 681 to 1,201 s each on 16 vCPUs (AMD EPYC).", "LAK ground state, with core levels and field gradients, in VASP (181 atoms): 1,071 s on 16 vCPUs (AMD EPYC).", "HSE06 ground state, with core levels and field gradients, in VASP (181 atoms): 2,268 s on 16 vCPUs (AMD EPYC)."]}